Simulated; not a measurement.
{"material": "amorphous SiO₂/largely crystalline HfO₂ with an oxide layer of 75% Ba and 25% Ga", "family": "dipole layers between amorphous silica and largely crystalline hafnia", "design": {"dopant": "Ba", "codopant": "Ga", "share": 25}, "added_cations_1e14_per_cm2": {"Ba": 5.44, "Ga": 1.81}, "method": "Learned potentials made this structure. NEP89 quenched the two films, and PET-MAD relaxed them, and then, with every mass set to 25 u, melted the middle of the stack at 5000 K, held it at 3200 K for 4.5 ps, cooled it to 1400 K in 9 ps and then to 100 K, and relaxed it. r²SCAN at 500 eV (PAW, Γ point, dipole correction) then relaxed it for up to 12 steps, towards 0.12 eV/Å. Atoms tagged 0 stayed where the potentials put them, and those tagged 2 moved as one body. The undoped stacks' and crystalline oxides' values were calculated beforehand in the DFT code, with the same PAW files. A threshold shift is the vacuum step of a blank, which is the same stack with a layer of HfO₂, less this stack's.", "check_against_measurements": "This method missed its check: for six elements, differences between mean shifts were 0.32 V off, where 0.25 was allowed and predicting no change gives 0.44. That supports a large change's direction, and not its size. The other quantities are unchecked. No measured shift was compared for Ba. No measured shift was compared for Ga.", "limits": "There is no silicon channel, gate metal or fixed charge, and the layer was put at the interface by hand. The potentials have no explicit long-range electrostatics. PET-MAD's energies favour large dipoles more than r²SCAN's do, so it probably exaggerates differences between layers. The slab's free faces can set its gap. The melt's height is fixed by an assumed volume for each oxide, which the added thickness mostly repeats.", "note": "This is one small glass. Its step scatters from glass to glass by 0.6 to 1.2 V, depending on the layer, so only the mean of many is a prediction. A state's shares are as the DFT code divides it among the atoms, and another division would give other shares.", "zero_of_the_shifts": "The blank only adds HfO₂ to HfO₂, which should shift nothing, yet its vacuum step lies 0.26 ± 0.05 V from that of the stack with no layer, for an unknown cause. So the zero of these shifts is unsure by about that much, and those from the blank were mostly more negative than the measured ones.", "threshold_shift_of_all_cells_V": {"mean": -0.986, "standard_error": 0.088, "cells": 128, "mean_from_the_stack_with_no_layer": -0.721}, "r2SCAN": {"vacuum_step_hafnia_less_silica_eV": -1.028, "slab_gap_eV": 3.881, "highest_filled_state_shares": {"Si": 0.02, "O": 0.94, "Hf": 0.02, "Ba": 0.02, "Ga": 0.0}, "lowest_empty_state_shares": {"Si": 0.0, "O": 0.45, "Hf": 0.55, "Ba": 0.0, "Ga": 0.0}, "threshold_shift_V": 0.177, "largest_force_left_eV_per_angstrom": 0.089, "dopants": {"Ba": {"effective_coordination_number": 6.02, "oxygen_bond_angstrom": 2.697, "share_of_its_oxygens_on_Si": 0.47, "share_of_its_oxygens_on_Hf": 0.69}, "Ga": {"effective_coordination_number": 3.95, "oxygen_bond_angstrom": 1.851, "share_of_its_oxygens_on_Si": 0.29, "share_of_its_oxygens_on_Hf": 0.71}}, "Si_O_Si_bridges": 41, "oxygens_on_one_Si": 14, "O_O_bonds": 0}, "structure_from_the_learned_potentials": {"cell_angstrom": [10.5, 10.5, 29.0], "elements": "Si O Si O O O O O O Si O O O O Si Si O Si O Si O O O O Si O Si Si O O Si O O Si Si Si O O O Si O Si O O O Si Si Si Si O O O O O O O O O O O Si Si O O Si O O Si O O O O O O O Hf Hf O O Hf O O O Hf O O Hf O Hf O O Hf O Hf O O Hf Hf O O Hf O O Hf O O O O Hf Hf Hf O O O O O Hf O Hf O O O O O O O O Hf Hf O O O Hf Hf Hf O O O O O O Hf Hf O Ba Ba Ba Ba O Ba O O O O Ga O O O Ba O Ga", "tags": "00010100001101010001111001111001111101100101001000011001000111011110001111212111112121212121211111221211212122221112212222211211122122121222122211111111111111111", "positions_angstrom": [[9.522, 5.212, 6.233], [1.116, 10.161, 7.444], [8.882, 2.516, 6.226], [3.04, 9.529, 11.615], [2.77, 6.05, 5.401], [7.846, 3.982, 12.361], [8.828, 3.955, 5.449], [6.67, 3.954, 8.799], [2.35, 8.626, 5.518], [1.227, 9.735, 5.854], [10.488, 4.602, 11.714], [2.101, 6.081, 11.883], [7.623, 1.512, 5.959], [8.674, 6.407, 12.249], [9.323, 7.994, 6.173], [3.326, 4.519, 8.979], [2.025, 3.406, 5.138], [4.542, 7.228, 8.684], [2.175, 1.933, 7.189], [0.951, 9.396, 16.571], [0.139, 1.103, 9.08], [1.6, 0.42, 13.602], [0.967, 4.417, 18.233], [5.944, 7.46, 7.865], [6.15, 8.318, 6.485], [10.266, 8.821, 13.213], [1.095, 5.531, 10.818], [0.12, 8.011, 9.166], [2.817, 0.36, 9.336], [8.635, 5.38, 7.601], [1.447, 2.0, 5.732], [6.576, 7.109, 14.084], [6.016, 2.538, 10.805], [8.211, 0.548, 12.227], [8.891, 4.982, 11.556], [0.15, 10.278, 13.812], [1.71, 0.561, 5.011], [4.149, 3.151, 9.241], [2.87, 5.292, 15.225], [3.375, 7.465, 5.969], [9.518, 6.581, 5.39], [6.51, 3.012, 12.289], [7.717, 8.217, 6.065], [4.313, 5.775, 9.351], [3.365, 7.484, 7.594], [2.111, 4.739, 6.114], [2.93, 9.337, 10.053], [8.258, 4.146, 8.576], [6.875, 0.624, 7.125], [3.033, 4.495, 7.41], [9.944, 7.774, 7.679], [7.076, 1.579, 12.826], [9.542, 0.854, 13.156], [5.924, 9.937, 6.578], [8.842, 2.826, 7.824], [9.64, 9.183, 9.744], [4.935, 7.755, 5.514], [0.576, 4.932, 6.613], [10.242, 9.147, 5.484], [1.637, 8.514, 9.477], [9.227, 0.187, 9.27], [5.706, 2.73, 9.206], [5.98, 1.523, 8.118], [0.142, 6.575, 9.962], [5.664, 10.31, 16.397], [8.721, 4.59, 10.022], [8.486, 0.812, 10.616], [1.67, 0.915, 8.341], [10.326, 1.927, 5.854], [8.086, 10.448, 7.97], [1.918, 4.541, 9.785], [4.295, 8.485, 9.674], [6.708, 1.593, 18.713], [2.184, 10.401, 16.977], [1.434, 4.581, 23.985], [1.433, 5.875, 16.671], [8.439, 6.026, 22.454], [5.923, 1.365, 16.032], [2.589, 8.894, 19.208], [8.649, 8.094, 17.373], [4.916, 9.567, 15.203], [3.354, 2.372, 14.883], [6.682, 2.19, 21.979], [7.575, 2.793, 20.035], [1.427, 2.138, 23.922], [10.071, 6.618, 17.973], [3.182, 3.433, 23.561], [1.403, 0.64, 20.148], [6.684, 3.44, 23.565], [8.139, 3.271, 16.704], [4.937, 9.832, 23.981], [10.084, 3.17, 17.32], [10.181, 7.433, 21.964], [3.276, 7.211, 19.742], [5.47, 8.11, 19.393], [9.889, 1.39, 18.201], [10.025, 0.023, 19.478], [3.186, 0.249, 19.074], [6.687, 10.16, 22.168], [8.44, 9.838, 23.979], [6.405, 9.95, 19.209], [3.187, 4.904, 22.169], [6.996, 9.546, 17.06], [10.238, 5.52, 19.583], [10.183, 10.159, 22.158], [4.818, 10.194, 17.815], [3.182, 2.183, 21.973], [8.41, 6.074, 20.341], [4.937, 0.775, 22.459], [10.187, 8.687, 23.547], [1.434, 0.772, 22.446], [10.176, 2.187, 21.967], [0.002, 10.097, 15.452], [6.378, 4.164, 19.05], [3.38, 2.026, 17.962], [8.435, 2.145, 23.931], [4.937, 6.023, 22.458], [7.203, 6.683, 17.717], [3.188, 8.686, 23.551], [6.697, 7.438, 21.972], [3.19, 7.432, 21.969], [3.189, 10.156, 22.161], [4.931, 4.584, 23.989], [1.562, 6.06, 20.336], [1.473, 7.894, 16.123], [1.436, 7.39, 23.917], [4.833, 0.437, 20.284], [6.304, 2.931, 17.2], [8.204, 7.97, 13.465], [8.446, 7.394, 23.93], [6.686, 4.911, 22.176], [5.5, 4.382, 16.057], [8.435, 0.779, 22.453], [1.436, 6.018, 22.45], [6.591, 6.354, 19.575], [4.93, 2.141, 23.935], [8.398, 0.916, 20.403], [4.942, 7.391, 23.928], [8.436, 4.588, 23.986], [10.186, 4.905, 22.165], [4.779, 5.861, 20.365], [6.692, 8.688, 23.557], [10.182, 3.434, 23.557], [1.438, 9.832, 23.972], [2.256, 7.897, 13.382], [7.958, 5.153, 14.987], [4.989, 7.16, 16.183], [1.016, 3.126, 13.724], [0.857, 2.32, 16.107], [3.214, 3.803, 19.706], [7.57, 9.61, 12.533], [8.293, 9.107, 19.246], [3.044, 6.234, 18.02], [10.439, 9.234, 17.856], [2.512, 1.664, 16.377], [5.324, 3.549, 13.24], [10.473, 4.791, 15.793], [9.215, 3.735, 19.358], [4.342, 0.562, 13.169], [8.782, 7.764, 15.44], [4.22, 3.988, 14.812]]}, "structure_after_r2SCAN": {"cell_angstrom": [10.5, 10.5, 29.0], "elements": "Si O Si O O O O O O Si O O O O Si Si O Si O Si O O O O Si O Si Si O O Si O O Si Si Si O O O Si O Si O O O Si Si Si Si O O O O O O O O O O O Si Si O O Si O O Si O O O O O O O Hf Hf O O Hf O O O Hf O O Hf O Hf O O Hf O Hf O O Hf Hf O O Hf O O Hf O O O O Hf Hf Hf O O O O O Hf O Hf O O O O O O O O Hf Hf O O O Hf Hf Hf O O O O O O Hf Hf O Ba Ba Ba Ba O Ba O O O O Ga O O O Ba O Ga", "tags": "00010100001101010001111001111001111101100101001000011001000111011110001111212111112121212121211111221211212122221112212222211211122122121222122211111111111111111", "positions_angstrom": [[9.522, 5.212, 6.233], [1.116, 10.161, 7.444], [8.882, 2.516, 6.226], [3.086, 9.526, 11.577], [2.77, 6.05, 5.401], [7.927, 3.943, 12.296], [8.828, 3.955, 5.449], [6.67, 3.954, 8.799], [2.35, 8.626, 5.518], [1.227, 9.735, 5.854], [10.576, 4.582, 11.708], [2.199, 6.075, 11.791], [7.623, 1.512, 5.959], [8.741, 6.377, 12.093], [9.323, 7.994, 6.173], [3.343, 4.506, 8.975], [2.025, 3.406, 5.138], [4.542, 7.228, 8.684], [2.175, 1.933, 7.189], [1.144, 9.065, 16.408], [0.151, 1.103, 9.079], [1.759, 0.268, 13.565], [1.162, 4.052, 18.018], [5.944, 7.46, 7.865], [6.15, 8.318, 6.485], [10.404, 8.718, 13.036], [1.148, 5.515, 10.784], [0.14, 7.998, 9.159], [2.834, 0.358, 9.31], [8.635, 5.38, 7.601], [1.447, 2.0, 5.732], [6.775, 6.975, 14.037], [6.111, 2.421, 10.761], [8.341, 0.484, 12.239], [8.983, 4.925, 11.505], [0.308, 10.126, 13.721], [1.71, 0.561, 5.011], [4.179, 3.152, 9.265], [3.022, 4.994, 15.053], [3.375, 7.465, 5.969], [9.518, 6.581, 5.39], [6.626, 2.94, 12.222], [7.717, 8.217, 6.065], [4.313, 5.776, 9.346], [3.365, 7.484, 7.594], [2.111, 4.739, 6.114], [2.943, 9.339, 10.024], [8.258, 4.146, 8.576], [6.875, 0.624, 7.125], [3.033, 4.495, 7.41], [9.944, 7.774, 7.679], [7.24, 1.56, 12.822], [9.698, 0.751, 13.134], [5.924, 9.937, 6.578], [8.842, 2.826, 7.824], [9.663, 9.168, 9.732], [4.935, 7.755, 5.514], [0.576, 4.932, 6.613], [10.242, 9.147, 5.484], [1.657, 8.51, 9.454], [9.247, 0.17, 9.261], [5.729, 2.714, 9.203], [5.98, 1.523, 8.118], [0.188, 6.546, 9.92], [5.868, 9.952, 16.167], [8.837, 4.485, 9.99], [8.546, 0.776, 10.629], [1.67, 0.915, 8.341], [10.326, 1.927, 5.854], [8.086, 10.448, 7.97], [1.929, 4.488, 9.76], [4.317, 8.5, 9.648], [6.913, 1.214, 18.481], [2.394, 10.052, 16.777], [1.662, 4.157, 23.745], [1.607, 5.552, 16.496], [8.667, 5.602, 22.215], [6.149, 0.997, 15.793], [2.843, 8.508, 18.957], [8.876, 7.741, 17.197], [5.049, 9.243, 14.996], [3.581, 2.099, 14.726], [6.91, 1.766, 21.739], [7.787, 2.395, 19.811], [1.655, 1.714, 23.682], [10.294, 6.263, 17.789], [3.411, 3.009, 23.321], [1.636, 0.245, 19.932], [6.912, 3.016, 23.326], [8.336, 2.91, 16.465], [5.165, 9.408, 23.742], [10.275, 2.809, 17.095], [10.409, 7.009, 21.724], [3.514, 6.834, 19.527], [5.684, 7.693, 19.117], [10.143, 1.023, 17.992], [10.253, -0.334, 19.277], [3.406, -0.127, 18.843], [6.915, 9.736, 21.928], [8.668, 9.414, 23.74], [6.61, 9.573, 18.969], [3.415, 4.48, 21.93], [7.201, 9.168, 16.807], [10.46, 5.128, 19.376], [10.412, 9.735, 21.918], [5.033, 9.816, 17.585], [3.41, 1.759, 21.734], [8.623, 5.674, 20.106], [5.165, 0.351, 22.22], [10.415, 8.263, 23.308], [1.663, 0.348, 22.207], [10.404, 1.763, 21.728], [0.171, 9.802, 15.339], [6.605, 3.773, 18.818], [3.604, 1.648, 17.736], [8.663, 1.721, 23.691], [5.165, 5.599, 22.218], [7.455, 6.294, 17.473], [3.416, 8.262, 23.312], [6.925, 7.014, 21.733], [3.419, 7.008, 21.729], [3.417, 9.732, 21.921], [5.159, 4.16, 23.75], [1.791, 5.664, 20.112], [1.668, 7.574, 15.95], [1.664, 6.966, 23.677], [5.062, 0.024, 20.056], [6.513, 2.561, 16.97], [8.36, 7.863, 13.385], [8.675, 6.97, 23.69], [6.914, 4.487, 21.936], [5.678, 4.08, 15.944], [8.663, 0.355, 22.213], [1.664, 5.594, 22.211], [6.816, 5.936, 19.325], [5.158, 1.717, 23.695], [8.609, 0.532, 20.169], [5.17, 6.967, 23.688], [8.664, 4.164, 23.746], [10.414, 4.481, 21.926], [5.005, 5.454, 20.129], [6.92, 8.264, 23.318], [10.41, 3.01, 23.317], [1.666, 9.408, 23.732], [2.485, 7.824, 13.333], [8.154, 4.964, 14.918], [5.14, 6.871, 16.072], [1.248, 2.923, 13.542], [1.063, 1.992, 15.892], [3.404, 3.433, 19.452], [7.661, 9.569, 12.573], [8.49, 8.739, 19.028], [3.242, 5.848, 17.819], [10.67, 8.862, 17.706], [2.704, 1.307, 16.148], [5.403, 3.469, 13.11], [10.659, 4.462, 15.599], [9.42, 3.345, 19.133], [4.646, 0.369, 13.051], [9.09, 7.463, 15.267], [4.381, 3.741, 14.704]]}, "run_times": ["melt and quench of 2 cells with the learned potential PET-MAD, 64 runs (161 atoms): 2,061 to 5,702 s each on 4 vCPUs (AMD EPYC, Intel Xeon).", "r²SCAN relaxation, 128 runs (161 atoms): 118 to 1,322 s each on 16 vCPUs (AMD EPYC, Intel Xeon).", "HSE06 single point, 4 runs (161 atoms): 533 to 965 s each on 16 vCPUs (AMD EPYC, Intel Xeon)."]}